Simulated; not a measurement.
{"formula": "HgCdSeS", "space_group": "R3m", "property": "surface energy and band edges", "of": {"face": "(0 1 -1 8)", "terminations": ["CdS (out of HgCdSeS), with HgCdSeS at 2.14 Å beneath it as cut", "HgSe (out of HgCdSeS), with HgCdSeS at 2.14 Å beneath it as cut"]}, "method": {"name": "r²SCAN+rVV10 on a slab, with HSE06 for the band edges that are marked so", "program": "dft", "known_error": "In our tests on ten faces, ionisation energies were on average 0.4 eV off in HSE06 and 0.8 in r²SCAN, and up to 1.1 and 1.7 too low (MgO), and seven faces' affinities 0.3 and 0.4 eV off on average, and up to 0.9 and 1.2; the surface energy is untested."}, "notes": ["The cut isn't flat, but goes round some atoms.", "The cut breaks 3.9 Hg–S (2.55 Å), 2.0 Cd–S (2.56 Å) and 2.0 Hg–Se (2.64 Å) bonds per nm², for the two new faces together.", "The slab's two sides differ, so its energy and stress are their means, and any pair of numbers is in the order of the terminations.", "The slab is bare and stoichiometric. A learned potential (PET-OMat) chose its cut and starting positions, from which r²SCAN+rVV10 relaxed it, with its middle held. A reconstruction may have been missed.", "The remaining notes are on the crystal's structure and ground state.", "The ground state's two gaps alone don't show whether spin–orbit coupling has inverted the bands."], "caution": "Some of these results are doubtful; see the notes after them.", "values": {"mean_surface_energy_J_per_m2": 0.47, "ionisation_energy_eV": [5.79, 5.78], "electron_affinity_eV": [5.62, 5.61], "ionisation_energy_hse06_eV": [6.09, 6.08], "electron_affinity_hse06_eV": [5.4, 5.38], "mean_tensile_surface_stress_averaged_over_directions_N_per_m": 0.2, "outer_atoms_move_out_from_slab_middle_A": [{"Cd": -0.74, "S": 0.0}, {"Se": 0.35, "Hg": -0.47}]}, "structure": {"cell": {"a": 4.239, "c": 20.782}, "sites": [["Hg", "3a", 0, 0, 0], ["Cd", "3a", 0, 0, 0.4917], ["Se", "3a", 0, 0, 0.6192], ["S", "3a", 0, 0, 0.1227]], "relaxed_in": "r²SCAN+rVV10", "starting_structure": "a calculated one from the Alexandria database", "slab": {"atoms": 40, "thickness_A": 21.2, "surface_cell": {"a": 4.24, "b": 11.99, "gamma": 90.0}}}, "ground_state": {"method": "r²SCAN+rVV10", "program": "dft", "energy_above_hull_meV_per_atom": 37, "magnetic_order": "none"}, "notes_on_the_results": {"notes": ["Relaxing moves Cd atoms by up to 1.0 Å, so the values are of a face that has rearranged, and may no longer end as it was cut.", "The surface stress isn't converged with thickness: a thinner slab gives -0.3 N/m.", "The values leave out spin–orbit coupling, which takes the crystal's gap from 0.17 to 0.09 eV, and can move both band edges. If it inverts the bands, the real face may have states that cross the gap.", "Another cut of this face gives 0.4 J/m², as the mean of its two sides.", "The remaining notes are on the crystal's structure and ground state.", "In r²SCAN+rVV10, a gap as narrow as this crystal's is often half the real one, or less."]}, "run_times": {"this_property": ["The learned potential PET-OMat, first guess at the structure, which DFT may not use (4 atoms): 7 s on 4 vCPUs (Intel Xeon).", "The learned potential PET-OMat, screening and relaxations of candidate slabs, 4 runs (at most 128 atoms): from 33 s (1 face) to 4.4 min (12 faces) on 16 vCPUs, summing to 6.8 min.", "r²SCAN+rVV10 relaxation in a fixed cell, 8 runs (cell with vacuum): from 31 s (28 atoms, 9 k-points, 6 steps) to 97 s (40 atoms, 12 k-points, 6 steps) on 16 vCPUs (AMD EPYC), summing to 8.4 min.", "r²SCAN+rVV10 single point, 22 runs: from 23 s (28 atoms, 8 k-points, cell with vacuum) to 4.0 min (56 atoms, 49 k-points, cell with vacuum) on 16 vCPUs (AMD EPYC), summing to 26 min.", "r²SCAN+rVV10 single point, 7 runs: from 15 s (4 atoms, 256 k-points) to 1.8 min (4 atoms, 2,002 k-points) on 4 vCPUs (AMD EPYC), summing to 5.5 min.", "r²SCAN+rVV10 single point with band energies, 4 runs (cell with vacuum): from 78 s (28 atoms, 28 k-points, bands at 26 k-points) to 1.8 min (40 atoms, 21 k-points, bands at 21 k-points) on 16 vCPUs (AMD EPYC), summing to 6.0 min.", "r²SCAN+rVV10 single point with band energies (4 atoms, 196 k-points, bands at 1 k-point): 10 s on 4 vCPUs (AMD EPYC).", "HSE06 single point with band energies, 2 runs (4 atoms, 196 k-points): 17 s (bands at 1 k-point) and 19 s (bands at 3 k-points) on 16 vCPUs (AMD EPYC).", "HSE06 single point, 3 runs (28 atoms, cell with vacuum): from 13 min (9 k-points) to 20 min (8 k-points) on 16 vCPUs, summing to 49 min.", "Together these used 26 vCPU-hours.", "These runs were for 7 cuts of its faces together."]}}